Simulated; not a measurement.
{"formula": "Ti2NiGa3", "space_group": "Pmm2", "property": "relaxed structure and formation energy", "method": {"name": "r²SCAN", "program": "dft", "known_error": "On alloys and other crystals with few anions or none in our tests, it missed measured formation enthalpies by 0.05 eV per atom and volumes by 1.5% on average. Its competing phases and elements may have used any of our builds. Put on one zero, their energies agreed within 0.13 meV per atom in nine of ten, but about one magnetic run in fifty ended in another state."}, "notes": ["A learned potential took the relaxation's first steps, and DFT finished it. No distortion of lower symmetry was looked for, except any that an order of spins or orbitals brings, so the crystal may be unstable against one.", "The hull is built from a list of measured and predicted phases of these elements, in the same method. Most of those were relaxed by a learned potential and then loosely by DFT, which in a few left the potential's cell as it was.", "In our tests the cohesive energies of 22 transition metals missed by 0.4 eV per atom on average, and a compound carries its elements' errors in proportion.", "The states at the Fermi level are averaged over about 0.1 eV.", "A label such as Ti1 counts that element's sites, in the structure's order.", "The formation energy is relative to ω-Ti (lower in r²SCAN than its usual form), ferromagnetic fcc Ni and α-Ga.", "Our list of phases has no other structure of this formula, so none was compared."], "structure": {"cell": {"a": 2.921, "b": 4.165, "c": 7.194}, "sites": [["Ti", "1a", 0, 0, 0], ["Ti", "1b", 0, 0.5, 0.4931], ["Ni", "1c", 0.5, 0, 0.3256], ["Ga", "1c", 0.5, 0, 0.649], ["Ga", "1d", 0.5, 0.5, 0.1744], ["Ga", "1d", 0.5, 0.5, 0.8315]], "relaxed_in": "r²SCAN", "before_relaxation": {"source": "a calculated one from the Alexandria database", "space_group": "Pmm2", "cell": {"a": 2.941, "b": 4.208, "c": 7.269}, "sites": [["Ti", "1a", 0, 0, 0], ["Ti", "1b", 0, 0.5, 0.4934], ["Ni", "1c", 0.5, 0, 0.326], ["Ga", "1c", 0.5, 0, 0.6494], ["Ga", "1d", 0.5, 0.5, 0.1749], ["Ga", "1d", 0.5, 0.5, 0.8321]]}}, "values": {"formation_energy_eV_per_atom": -0.458, "energy_above_hull_meV_per_atom": 74, "cohesive_energy_eV_per_atom": 4.21, "band_gap_eV": 0.0, "states_at_fermi_level_per_eV_per_atom": 0.42, "unenhanced_sommerfeld_coefficient_mJ_per_K2_per_mol_of_atoms": 0.98, "density_g_per_cm3": 6.9, "volume_Å3_per_atom": 14.59, "magnetic_order": "none", "dimensions_of_bonding": 3, "is_polar": true, "nearest_neighbours_Å": {"Ni–Ga": 2.33, "Ga–Ga": 2.46, "Ti–Ga": 2.72, "Ti–Ni": 2.76}, "neighbours": {"Ti1": "2 Ni at 2.76 Å, 10 Ga (4 at 2.82, 4 at 2.84 and 2 at 2.92 Å) and 2 Ti at 2.92 Å", "Ti2": "8 Ga (2 at 2.72, 4 at 2.78 and 2 at 2.84 Å), 4 Ni at 2.81 Å and 2 Ti at 2.92 Å", "Ni": "3 Ga (1 at 2.33 and 2 at 2.35 Å), 6 Ti (2 at 2.76 and 4 at 2.81 Å) and 2 Ni at 2.92 Å", "Ga1": "1 Ni at 2.33 Å, 4 Ga (2 at 2.46 and 2 at 2.92 Å) and 6 Ti (4 at 2.78 and 2 at 2.92 Å)", "Ga2": "2 Ni at 2.35 Å, 3 Ga (1 at 2.47 and 2 at 2.92 Å) and 6 Ti (2 at 2.72 and 4 at 2.84 Å)", "Ga3": "5 Ga (2 at 2.46, 1 at 2.47 and 2 at 2.92 Å) and 6 Ti (4 at 2.82 and 2 at 2.84 Å)"}, "lowest_mixture_of_other_formulas": [{"formula": "TiGa2", "space_group": "I4_1/amd", "share_of_atoms": 0.5, "formation_energy_eV_per_atom": -0.483, "structure_is_from": "the Materials Project"}, {"formula": "TiNiGa", "space_group": "P-62m", "share_of_atoms": 0.5, "formation_energy_eV_per_atom": -0.58, "structure_is_from": "the Materials Project"}], "energy_above_that_mixture_meV_per_atom": 74}, "notes_on_the_results": {"notes": ["No lower state came from starting with parallel or opposed spins."]}, "run_times": {"relaxation_and_ground_state": ["The learned potential PET-OMat, first guess at the structure, which DFT may not use (6 atoms): 11 s on 4 vCPUs (AMD EPYC).", "r²SCAN single point, 13 runs: from 8 s (6 atoms, 392 k-points, light settings) to 44 s (12 atoms, 196 k-points, spin-polarised, light settings) on 4 vCPUs (AMD EPYC), summing to 4.6 min.", "r²SCAN relaxation (6 atoms, 420 k-points, 5 steps): 24 s on 4 vCPUs (AMD EPYC).", "r²SCAN single point with band energies (6 atoms, 504 k-points, bands at 412 k-points): 8 s on 16 vCPUs (AMD EPYC).", "Together these used 23 vCPU-minutes."]}}